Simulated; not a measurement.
{"material": "Hf₂Ga on Ge(110)", "family": "metallic compounds on silicon and germanium", "design": {"semiconductor": "Ge", "face": "(110)", "contact": "Hf2Ga"}, "name": "Hf₂Ga on Ge(110)", "semiconductor": "Ge", "semiconductor_face": "(110)", "contact": "Hf2Ga", "contact_structure": "relaxed from COD 1524524", "contact_space_group": "I4/mcm", "spin": "none, so any magnetic order is left out", "terminating_element": null, "segregated_element": null, "method": "Periodic cells of alternating semiconductor and contact, each with two interfaces and its own orientation of the contact, which takes the strain. The learned potential PET-MAD chose each cell's endings and arrangement. Our DFT code then relaxed all but the semiconductor's middle in r²SCAN (PAW, 480 eV). A barrier joins r²SCAN's Fermi level to the bulk's HSE06 band edges through the electrostatic potential in that middle, with spin–orbit coupling in the valence edge. It and the interface energy are means of the cell's two interfaces. The interface energy is against the bulk semiconductor and the strained contact, whose strain energy is the learned potential's, at the chemical potentials given, which are in the middle of any range that is left free, and against the pure element for any added atoms. That with no reservoir has each cell at the potentials that favour it least, of those that the two crystals allow. A relaxation has settled once its forces are under 0.12 eV/Å and the next step promises under 0.03 eV, or once they are under 0.35 eV/Å and two steps have gained under 0.03 eV.", "check_against_measurements": {"summary": "This method failed its comparison with measurements on such contacts. Against published barriers of 12 compound contacts on Si and Ge, half of them sputtered nitrides and most with one reading, it was 0.30 eV off (root mean square). The difference between two contacts was 0.36 eV off, which is worse than the 0.26 eV of predicting none, and had the right sign in only 7 of 18 pairs that differ by 0.2 eV or more. Three of the nitrides, including the worst miss, had an amorphous layer at the interface, which the calculation lacks, but it fails without them too. SiGe and interface energies are unchecked. So these values are this method's, and aren't known to be a real contact's.", "properties": {}}, "known_limit": "In the comparison with measurements, six of the seven contacts on Ge whose electron barriers were calculated under 0.35 eV measure 0.49 to 0.60 eV. So a low calculated electron barrier on Ge, or a high one for holes, is probably not a real contact's.", "notes": ["every interface is clean and at 0 K; the search lets the outer 3 to 4 Å of each crystal mix, which for a reactive metal can take up most or all of the contact, as that may be only 11 Å thick", "the search is short and can miss the lowest arrangement, and the barriers have no image lowering or band bending", "the k-mesh is shifted to leave out the zone's centre, so states at a band's very edge aren't sampled; a negative barrier means that the Fermi level lies in the band, and its size is rough", "VASP supplied the band edges' small steps from the k-mesh to the true extrema, and the spin–orbit shift"], "caution": "Some of these results are doubtful; see the notes after them.", "electron_barrier_eV": 0.67, "hole_barrier_eV": -0.02, "hse06_band_gap_eV": 0.65, "interface_energy_J_per_m2": 0.31, "interface_energy_with_no_reservoir_J_per_m2": 0.76, "values_are": "means over the cells", "cells_without_a_result": 0, "barrier_standard_error_eV": 0.14, "barrier_standard_error_is": "from the 0.14 eV by which such a contact's cells usually scatter", "chemical_potentials_against_the_elements_eV": {"Ge": 0.0, "Hf": -0.35, "Ga": -0.7}, "cells": [{"contact_face": "(100)", "contact_strains_percent": [4.1, -6.7], "area_angstrom2": 68.3, "formula": "Ga12Ge73Hf35", "electron_barrier_eV": 0.67, "hole_barrier_eV": -0.02, "interface_energy_J_per_m2": 0.31, "rough_electron_barriers_at_the_semiconductors_upper_and_lower_faces_from_the_field_in_its_middle_eV": [0.78, 0.57], "depth_of_the_deepest_atom_whose_bonding_differs_from_the_bulks_angstrom": 4.0, "k_mesh": [4, 4, 1], "largest_force_eV_per_angstrom": 0.072, "relaxation_settled": true, "thickest_mixed_layer_angstrom": 2.7, "contact_atoms": 47, "contact_atoms_over_3.6_angstrom_from_the_semiconductors": 23, "structure_from_the_learned_potential": {"lattice_angstrom": [[4.013, 5.676, 0.0], [-8.027, 5.676, 0.0], [1.978, -3.55, 36.629]], "species": ["Ga", "Ga", "Ga", "Ga", "Hf", "Hf", "Hf", "Hf", "Hf", "Hf", "Hf", "Hf", "Ge", "Ge", "Ge", "Ge", "Ge", "Ge", "Hf", "Ge", "Hf", "Ge", "Ge", "Ge", "Ge", "Ge", "Ge", "Ge", "Ge", "Ge", "Ge", "Ge", "Ge", "Ge", "Ge", "Ge", "Ge", "Ge", "Ge", "Ge", "Ge", "Ge", "Ge", "Ge", "Ge", "Ge", "Ge", "Ge", "Ge", "Ge", "Ge", "Ge", "Ge", "Ge", "Ge", "Ge", "Ge", "Ge", "Ge", "Ge", "Ge", "Ge", "Ge", "Ge", "Ge", "Ge", "Ge", "Ge", "Ge", "Ge", "Ge", "Ge", "Ge", "Ge", "Ge", "Ge", "Ge", "Ge", "Ge", "Ge", "Hf", "Hf", "Ge", "Hf", "Ge", "Ge", "Ge", "Ge", "Hf", "Hf", "Ge", "Ge", "Hf", "Hf", "Hf", "Hf", "Ga", "Ga", "Ga", "Ga", "Hf", "Hf", "Hf", "Hf", "Hf", "Hf", "Hf", "Hf", "Ga", "Ga", "Ga", "Ga", "Hf", "Hf", "Hf", "Hf", "Hf", "Hf", "Hf", "Hf"], "cartesian_positions_angstrom": [[1.439, 3.291, -15.314], [-0.586, 4.721, -15.29], [-4.597, 7.521, -15.247], [-2.596, 6.11, -15.237], [1.027, 0.53, -14.285], [1.77, 6.009, -14.27], [-2.979, 3.401, -14.305], [-2.172, 8.825, -14.27], [-0.151, 3.102, -13.08], [3.114, 3.651, -13.023], [-4.254, 5.74, -12.894], [-1.088, 6.219, -12.832], [-0.614, 0.553, -11.966], [-4.584, 3.122, -11.98], [1.832, 1.613, -11.789], [-3.125, 7.908, -11.696], [1.071, 5.088, -11.657], [-2.24, 3.931, -11.594], [-6.593, 4.72, -10.786], [-1.58, 6.848, -9.952], [-0.157, 2.644, -10.047], [-3.841, 5.557, -9.992], [2.23, 6.036, -9.562], [0.051, 4.744, -8.307], [-6.002, 6.824, -9.253], [-4.019, 10.112, -8.248], [-1.974, 8.487, -8.09], [-1.942, 2.743, -8.059], [-3.94, 4.146, -7.97], [1.956, 3.082, -7.84], [-2.007, 7.095, -6.02], [-6.02, 7.095, -6.02], [2.007, 7.095, -6.02], [-4.013, 5.676, -6.02], [-8.027, 5.676, -6.02], [0.0, 5.676, -6.02], [-4.013, 4.257, -4.013], [-4.013, 9.932, -4.013], [0.0, 4.257, -4.013], [-2.007, 8.514, -4.013], [-6.02, 8.514, -4.013], [-2.007, 2.838, -4.013], [-2.007, 7.095, -2.007], [-6.02, 7.095, -2.007], [2.007, 7.095, -2.007], [-4.013, 5.676, -2.007], [-8.027, 5.676, -2.007], [0.0, 5.676, -2.007], [-4.013, 4.257, 0.0], [-4.013, 9.932, 0.0], [0.0, 4.257, 0.0], [-2.007, 8.514, 0.0], [-6.02, 8.514, 0.0], [-2.007, 2.838, 0.0], [-2.007, 7.095, 2.007], [-6.02, 7.095, 2.007], [2.007, 7.095, 2.007], [-4.013, 5.676, 2.007], [-8.027, 5.676, 2.007], [0.0, 5.676, 2.007], [-4.013, 4.257, 4.013], [-4.013, 9.932, 4.013], [0.0, 4.257, 4.013], [-2.007, 8.514, 4.013], [-6.02, 8.514, 4.013], [-2.007, 2.838, 4.013], [-2.007, 7.095, 6.02], [-6.02, 7.095, 6.02], [2.007, 7.095, 6.02], [-4.013, 5.676, 6.02], [-8.027, 5.676, 6.02], [0.0, 5.676, 6.02], [1.893, 2.903, 8.014], [-1.932, 2.868, 8.04], [-1.765, 8.004, 8.29], [-4.044, 4.182, 8.028], [-4.034, 9.961, 8.236], [-0.062, 4.468, 8.141], [-1.117, 0.772, 9.294], [1.356, 1.153, 9.68], [-0.953, 6.08, 10.296], [-5.932, 4.277, 10.222], [-3.531, 5.451, 10.198], [-2.344, 3.098, 11.106], [1.486, 5.836, 11.234], [3.528, 3.827, 11.204], [0.385, 3.318, 11.114], [-2.76, 7.735, 11.456], [-5.214, 6.943, 12.104], [-0.161, 0.832, 12.176], [-4.631, 3.246, 12.692], [-0.717, 4.74, 12.927], [1.855, 3.832, 13.495], [-3.011, 9.801, 13.605], [0.974, 6.932, 13.666], [-2.309, 6.646, 13.802], [1.39, 1.153, 14.532], [-4.637, 5.418, 14.578], [-0.643, 2.497, 14.567], [-2.642, 3.951, 14.619], [-0.214, 5.197, 15.685], [-4.263, 8.095, 15.665], [3.005, 5.529, 15.61], [-1.018, 8.423, 15.69], [1.003, 2.715, 16.945], [-3.009, 5.574, 16.94], [-2.225, 2.388, 16.943], [-6.263, 5.259, 16.937], [-0.616, 6.818, 18.0], [3.402, 3.992, 17.987], [1.393, 5.405, 17.991], [-2.621, 8.242, 18.008], [-4.232, 3.83, 18.98], [-0.228, 0.996, 18.997], [-1.006, 4.126, 18.991], [-5.021, 6.983, 18.976], [1.017, 6.993, 20.345], [-3.003, 9.829, 20.34], [-2.237, 6.644, 20.353], [1.764, 3.816, 20.317]]}, "structure_relaxed_in_r2scan": {"lattice_angstrom": [[4.013, 5.676, 0.0], [-8.027, 5.676, 0.0], [1.965, -3.543, 36.759]], "species": ["Ga", "Ga", "Ga", "Ga", "Hf", "Hf", "Hf", "Hf", "Hf", "Hf", "Hf", "Hf", "Ge", "Ge", "Ge", "Ge", "Ge", "Ge", "Hf", "Ge", "Hf", "Ge", "Ge", "Ge", "Ge", "Ge", "Ge", "Ge", "Ge", "Ge", "Ge", "Ge", "Ge", "Ge", "Ge", "Ge", "Ge", "Ge", "Ge", "Ge", "Ge", "Ge", "Ge", "Ge", "Ge", "Ge", "Ge", "Ge", "Ge", "Ge", "Ge", "Ge", "Ge", "Ge", "Ge", "Ge", "Ge", "Ge", "Ge", "Ge", "Ge", "Ge", "Ge", "Ge", "Ge", "Ge", "Ge", "Ge", "Ge", "Ge", "Ge", "Ge", "Ge", "Ge", "Ge", "Ge", "Ge", "Ge", "Ge", "Ge", "Hf", "Hf", "Ge", "Hf", "Ge", "Ge", "Ge", "Ge", "Hf", "Hf", "Ge", "Ge", "Hf", "Hf", "Hf", "Hf", "Ga", "Ga", "Ga", "Ga", "Hf", "Hf", "Hf", "Hf", "Hf", "Hf", "Hf", "Hf", "Ga", "Ga", "Ga", "Ga", "Hf", "Hf", "Hf", "Hf", "Hf", "Hf", "Hf", "Hf"], "cartesian_positions_angstrom": [[1.465, 3.312, -15.4], [-0.56, 4.743, -15.331], [-4.59, 7.523, -15.283], [-2.586, 6.115, -15.294], [1.022, 0.548, -14.284], [1.775, 6.025, -14.276], [-2.948, 3.434, -14.356], [-2.144, 8.791, -14.312], [-0.112, 3.109, -13.146], [3.118, 3.657, -13.063], [-4.212, 5.778, -12.946], [-1.109, 6.211, -12.829], [-0.581, 0.555, -11.969], [-4.559, 3.168, -12.062], [1.869, 1.606, -11.82], [-3.122, 7.92, -11.728], [1.067, 5.076, -11.674], [-2.228, 3.9, -11.654], [-6.561, 4.692, -10.777], [-1.746, 6.766, -9.949], [-0.068, 2.74, -10.113], [-3.957, 5.583, -9.93], [2.339, 5.975, -9.589], [0.0, 4.628, -8.205], [-6.064, 6.835, -9.246], [-3.987, 10.087, -8.2], [-1.965, 8.432, -8.09], [-1.919, 2.767, -8.073], [-3.963, 4.121, -7.966], [1.983, 3.088, -7.805], [-2.007, 7.095, -6.02], [-6.02, 7.095, -6.02], [2.007, 7.095, -6.02], [-4.013, 5.676, -6.02], [-8.027, 5.676, -6.02], [0.0, 5.676, -6.02], [-4.013, 4.257, -4.013], [-4.013, 9.932, -4.013], [0.0, 4.257, -4.013], [-2.007, 8.514, -4.013], [-6.02, 8.514, -4.013], [-2.007, 2.838, -4.013], [-2.007, 7.095, -2.007], [-6.02, 7.095, -2.007], [2.007, 7.095, -2.007], [-4.013, 5.676, -2.007], [-8.027, 5.676, -2.007], [0.0, 5.676, -2.007], [-4.013, 4.257, 0.0], [-4.013, 9.932, 0.0], [0.0, 4.257, 0.0], [-2.007, 8.514, 0.0], [-6.02, 8.514, 0.0], [-2.007, 2.838, 0.0], [-2.007, 7.095, 2.007], [-6.02, 7.095, 2.007], [2.007, 7.095, 2.007], [-4.013, 5.676, 2.007], [-8.027, 5.676, 2.007], [0.0, 5.676, 2.007], [-4.013, 4.257, 4.013], [-4.013, 9.932, 4.013], [0.0, 4.257, 4.013], [-2.007, 8.514, 4.013], [-6.02, 8.514, 4.013], [-2.007, 2.838, 4.013], [-2.007, 7.095, 6.02], [-6.02, 7.095, 6.02], [2.007, 7.095, 6.02], [-4.013, 5.676, 6.02], [-8.027, 5.676, 6.02], [0.0, 5.676, 6.02], [1.89, 2.909, 7.983], [-1.922, 2.88, 8.023], [-1.75, 7.998, 8.326], [-4.043, 4.189, 8.044], [-4.057, 9.967, 8.232], [-0.038, 4.47, 8.091], [-1.131, 0.771, 9.276], [1.33, 1.179, 9.665], [-0.904, 5.969, 10.271], [-5.938, 4.323, 10.242], [-3.524, 5.448, 10.232], [-2.38, 3.033, 11.001], [1.516, 5.815, 11.275], [3.552, 3.856, 11.252], [0.318, 3.357, 11.101], [-2.686, 7.715, 11.374], [-5.142, 6.924, 12.138], [-0.161, 0.912, 12.215], [-4.622, 3.318, 12.708], [-0.734, 4.756, 12.99], [1.831, 3.855, 13.514], [-3.004, 9.847, 13.629], [0.983, 6.968, 13.683], [-2.323, 6.698, 13.803], [1.397, 1.192, 14.55], [-4.627, 5.448, 14.58], [-0.637, 2.524, 14.603], [-2.633, 3.996, 14.664], [-0.187, 5.227, 15.731], [-4.258, 8.139, 15.69], [3.002, 5.545, 15.625], [-1.029, 8.453, 15.717], [1.009, 2.736, 16.976], [-3.015, 5.614, 16.972], [-2.22, 2.398, 16.962], [-6.262, 5.289, 16.946], [-0.617, 6.838, 18.04], [3.414, 4.026, 18.035], [1.399, 5.424, 18.041], [-2.619, 8.27, 18.057], [-4.223, 3.851, 19.025], [-0.217, 1.014, 19.064], [-1.008, 4.143, 19.047], [-5.029, 7.012, 19.028], [1.01, 7.004, 20.398], [-3.007, 9.847, 20.408], [-2.221, 6.68, 20.414], [1.777, 3.848, 20.372]]}}], "notes_on_the_results": {"notes": ["at hole barriers under 0.02 eV the Fermi level is inside r²SCAN's own valence band, whose holes may hold the barrier up", "in its cell the two crystals have mixed, so the interface isn't abrupt: the barrier there is that of the mixed layer found, and not of the contact's own crystal and face, and the interface energy includes the heat of that reaction, as far as this thin cell and short search let it go", "the search could add or remove atoms at the chemical potentials given, as if from a reservoir, and the interface energy includes what that gained; had the two crystals been their only source, with pure elements left over, the same cells would give 0.76 J/m², or less if those elements reacted in turn"]}, "run_times": ["structure search with the learned potential PET-MAD (120 atoms): 458 s on 16 vCPUs (AMD EPYC).", "r²SCAN relaxation in our DFT code (120 atoms): 485 s on 16 vCPUs (Intel Xeon).", "r²SCAN single point in our DFT code (120 atoms): 1,020 s on 16 vCPUs (AMD EPYC)."]}